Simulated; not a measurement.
{"formula": "K(H2SO4)(HSO4)", "space_group": "P2_1/c", "property": "relaxed structure and formation energy", "method": {"name": "r²SCAN", "program": "dft", "known_error": "On oxides and halides in our tests, it missed measured formation enthalpies by 0.07 eV per atom and volumes by 1% on average. Its competing phases and elements may have used any of our builds. Put on one zero, their energies agreed within 0.13 meV per atom in nine of ten, but about one magnetic run in fifty ended in another state."}, "notes": ["A learned potential took the relaxation's first steps, and DFT finished it. No distortion of lower symmetry was looked for, except any that an order of spins or orbitals brings, so the crystal may be unstable against one.", "The hull is built from a list of measured and predicted phases of these elements, in the same method. Most of those were relaxed by a learned potential and then loosely by DFT, which in a few left the potential's cell as it was.", "The formation energy leaves out zero-point energy, which matters with so much hydrogen.", "A label such as H1 counts that element's sites, in the structure's order.", "The formation energy is relative to bcc K, H₂ molecules, orthorhombic S₈ and O₂ molecules.", "Our list of phases has no other structure of this formula, so none was compared.", "The gap in r²SCAN is typically 20 to 30% too narrow, by our tests."], "structure": {"cell": {"a": 7.663, "b": 11.45, "c": 8.61, "beta": 112.01}, "sites": [["K", "4e", 0.1435, 0.2485, 0.0546], ["H", "4e", 0.2306, 0.5817, 0.4936], ["H", "4e", 0.2528, 0.62, 0.8496], ["H", "4e", 0.3537, 0.5703, 0.2026], ["S", "4e", 0.065, 0.4995, 0.2627], ["S", "4e", 0.4295, 0.7092, 0.0711], ["O", "4e", 0.0375, 0.6109, 0.755], ["O", "4e", 0.0506, 0.1032, 0.2741], ["O", "4e", 0.1923, 0.5006, 0.4552], ["O", "4e", 0.1914, 0.0074, 0.6698], ["O", "4e", 0.2608, 0.7237, 0.5466], ["O", "4e", 0.3992, 0.2281, 0.8961], ["O", "4e", 0.3932, 0.6318, 0.9154], ["O", "4e", 0.4674, 0.6245, 0.2186]], "relaxed_in": "r²SCAN", "before_relaxation": {"source": "a calculated one from the Materials Project", "space_group": "P2_1/c", "cell": {"a": 7.727, "b": 11.639, "c": 8.924, "beta": 112.87}, "sites": [["K", "4e", 0.1374, 0.2494, 0.0543], ["H", "4e", 0.2367, 0.5821, 0.4934], ["H", "4e", 0.2547, 0.6158, 0.8528], ["H", "4e", 0.3612, 0.5729, 0.2041], ["S", "4e", 0.0674, 0.5038, 0.2642], ["S", "4e", 0.4343, 0.7087, 0.0679], ["O", "4e", 0.0387, 0.6048, 0.7577], ["O", "4e", 0.0469, 0.1072, 0.2738], ["O", "4e", 0.1926, 0.5021, 0.4545], ["O", "4e", 0.1981, 0.0029, 0.679], ["O", "4e", 0.2667, 0.7226, 0.5392], ["O", "4e", 0.3928, 0.2311, 0.9004], ["O", "4e", 0.3965, 0.628, 0.9192], ["O", "4e", 0.4726, 0.6281, 0.2158]]}}, "values": {"formation_energy_eV_per_atom": -1.442, "energy_above_hull_meV_per_atom": 0, "cohesive_energy_eV_per_atom": 4.05, "band_gap_eV": 6.54, "gap_is_direct": false, "least_direct_gap_eV": 6.56, "density_g_per_cm3": 2.22, "volume_Å3_per_atom": 12.51, "magnetic_order": "none", "dimensions_of_bonding": 3, "is_polar": false, "nearest_neighbours_Å": {"H–O": 0.99, "S–O": 1.43, "K–O": 2.79}, "neighbours": {"K": "10 O at 2.79 to 3.22 Å [2 more O at 3.72 to 3.81 Å]", "H1 and H2": "1 O at 0.99 to 1.02 Å, facing 1 O at 1.55 to 1.68 Å (O–H···O 171 to 176°)", "H3": "1 O at 1.04 Å, facing 1 O at 1.47 Å (O–H···O 177°)", "S1 and S2": "4 O at 1.43 to 1.58 Å", "O1, O2 and O6": "1 S at 1.43 to 1.47 Å and 2 K at 2.79 to 2.98 Å", "O3 and O8": "1 H at 0.99 to 1.04 Å, 1 S at 1.54 to 1.58 Å and 1 K at 3.04 to 3.22 Å", "O4": "1 H at 1.47 Å (bonded to another atom), 1 S at 1.47 Å and 1 K at 2.94 Å", "O5": "1 S at 1.45 Å and 1 K at 2.90 Å", "O7": "1 H at 1.02 Å and 1 S at 1.54 Å"}, "shortest_distances_of_other_pairs_Å": {"K–S": 3.56}, "lowest_mixture_of_other_formulas": [{"formula": "(H3O)K(HSO4)2", "space_group": "P2_1/c", "share_of_atoms": 0.607, "formation_energy_eV_per_atom": -1.381, "structure_is_from": "the Materials Project"}, {"formula": "KHS2O7", "space_group": "P2_1/c", "share_of_atoms": 0.393, "formation_energy_eV_per_atom": -1.514, "structure_is_from": "the Materials Project"}], "energy_above_that_mixture_meV_per_atom": -8}, "notes_on_the_results": {"notes": ["The relaxed crystal is itself among the listed phases, one from the Materials Project, and the Materials Project or the COD lists a sample in its space group.", "No moments survive from a start with parallel spins.", "The band gap is indirect, from the zone-boundary point k = (0.5, 0, 0) to Γ. The least direct gap lies at Γ. Here k is in the reciprocal axes of the conventional cell."]}, "run_times": {"relaxation_and_ground_state": ["The learned potential PET-MAD, first guess at the structure, which DFT may not use (56 atoms): 14 s on 4 vCPUs (Intel Xeon).", "r²SCAN single point, 2 runs (56 atoms): 19 s (60 k-points) and 20 s (20 k-points, spin-polarised) on 16 vCPUs (AMD EPYC).", "r²SCAN relaxation (56 atoms, 20 k-points, 8 steps): 29 s on 16 vCPUs (AMD EPYC).", "r²SCAN single point with band energies, 3 runs (56 atoms, 20 k-points): from 18 s (bands at 28 k-points) to 31 s (bands at 63 k-points) on 16 vCPUs (AMD EPYC), summing to 70 s.", "Together these used 38 vCPU-minutes."]}}